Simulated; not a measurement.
{"formula": "TlCr3V2S8", "space_group": "Cm", "property": "effective masses", "method": {"name": "r²SCAN without spin–orbit coupling or phonons, as the bare bands' conductivity masses, averaged over each edge's carriers at 300 K", "program": "The DFT code and BoltzTraP2 26.3.1"}, "notes": ["A carrier's mass is the harmonic mean over directions.", "The distance to the next band is the least at one k-point, among the states within 0.1 eV of the edge.", "The moments are held in their order, which a real crystal may have lost at 300 K. Another order, even of nearly the same energy, can halve or double a heavy mass.", "Values are capped at 50 mₑ. A heavier mass is only rough, and the interpolation's noise can make it far too light.", "The remaining notes are on the crystal's structure and ground state.", "r²SCAN can choose the wrong magnetic order, or give one to a crystal that really has none."], "caution": "Some of these results are doubtful; see the notes after them.", "structure": {"cell": {"a": 17.643, "b": 3.491, "c": 8.683, "beta": 104.26}, "sites": [["Tl", "2a", 0, 0, 0], ["Cr", "2a", 0.1467, 0, 0.4681], ["Cr", "2a", 0.1925, 0, 0.8179], ["Cr", "2a", 0.7816, 0, 0.1534], ["V", "2a", 0.4809, 0, 0.4911], ["V", "2a", 0.8386, 0, 0.508], ["S", "2a", 0.0618, 0, 0.6405], ["S", "2a", 0.251, 0, 0.3319], ["S", "2a", 0.3162, 0, -0.0008], ["S", "2a", 0.4032, 0, 0.6739], ["S", "2a", 0.5747, 0, 0.3188], ["S", "2a", 0.6577, 0, 0.9722], ["S", "2a", 0.7277, 0, 0.6412], ["S", "2a", 0.914, 0, 0.3222]], "relaxed_in": "r²SCAN", "starting_structure": "a calculated one from the Materials Project"}, "values": {"electron_mass_mₑ": 18, "electron_masses_by_direction_mₑ": {"at 5° from a": 13, "along b": 13, "at 5° from the normal to the ab plane": "over 50"}, "electron_density_of_states_mass_mₑ": 9.6, "effective_density_of_conduction_states_at_300_K_per_cm3": 7.4e+20, "distance_to_the_next_conduction_band_of_its_spin_eV": 0.05, "hole_mass_mₑ": 2.1, "hole_masses_by_direction_mₑ": {"along b": 1.6, "at 4° from the normal to the bc plane": 1.8, "at 4° from c": 4.5}, "hole_density_of_states_mass_mₑ": 1.6, "effective_density_of_valence_states_at_300_K_per_cm3": 5.1e+19, "distance_to_the_next_valence_band_of_its_spin_eV": 0.26}, "ground_state": {"method": "r²SCAN", "program": "dft", "energy_above_hull_meV_per_atom": 0, "magnetic_order": "antiferromagnetic"}, "notes_on_the_results": {"notes": ["Electrons: 12.6 mₑ at 5° from a, 12.8 along b and 100 at 5° from the normal to the ab plane, with a harmonic mean of 17.9. Their density-of-states mass, with all bands and valleys, is 9.58 mₑ. At the edge's own wavevector, the next band of its spin lies 0.11 eV higher. Among the states within 0.1 eV of the edge, that vertical distance falls to about 0.05 eV.", "The gap of these bands, 0.59 eV, is well under HSE06's, 1.66, but HSE06 can overstate the gaps of such compounds, so either may be the nearer.", "The real crystal may be a metal, without these band edges.", "The magnetic cell is twice as large as the crystal's primitive cell. That folds the bands, so the next band can be the same one, brought from another wavevector.", "The remaining notes are on the crystal's structure and ground state.", "Without a U, the gap in r²SCAN of a compound with moments on an open d shell can be several times too narrow."], "on_the_method": {"known_error": "We have no test on magnets or on bands as narrow as its electrons', whose masses depend strongly on the functional, and whose real carriers often hop as small polarons."}}, "run_times": {"this_property": ["r²SCAN single point with band energies, 5 runs (28 atoms, 96 k-points, spin-polarised): from 77 s (bands at 133 k-points) to 4.6 min (bands at 320 k-points) on 16 vCPUs, summing to 13 min.", "BoltzTraP2, band interpolation and Boltzmann transport (28 atoms, 14 bands, 218 irreducible k-points): 5 s on 4 vCPUs (AMD EPYC).", "Together these used 3.4 vCPU-hours."]}}